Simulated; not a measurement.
{"formula": "La4CoInBi", "space_group": "Cmcm", "property": "orbital make-up of the electronic states", "method": {"name": "r²SCAN, with Löwdin's projections of the states", "program": "our DFT code", "known_error": "In our tests on 61 crystals, our DFT code and VASP agreed within 0.05 eV on a centre and 1 point on a share nine times in ten, but another choice of orbitals often changes a share by 10 to 60% of itself, and typically moves a centre by 0.1 eV, or by 0.3 for an early metal's d and 0.7 for a metal's p."}, "notes": ["Our DFT code projects the states on free atoms' orbitals, made orthogonal by Löwdin's method, and our own script averages over energy, so counts and shares are approximate.", "A shell's centre is the mean energy of the middle 80% of its filled states, over all its element's atoms, and its marks are the means around their 10% and 90% points. Its count includes its share of the bonds, so a formally empty shell has one too.", "Energies are from the Fermi level, and states are counted down to −12 eV, or −17 for La 5d, In 5s, In 5p, Bi 6s and Bi 6p. A shell may have gaps between its marks, so its centre is a mean and needn't be a level. Weight in a distant band can pull a mark far out, and the centre too.", "Densities of states are of both spins, and are converged to about 5%, except beside narrow peaks and in dips. Those at the Fermi level are averaged over about 0.1 eV, so beside a steep edge they take in its tail.", "The rest of the states lies in shells that aren't named, such as most elements' outer s, or in no orbital, as between the atoms. Most metals' empty p shells aren't projected on, so their neighbours' counts and shares take in part of that weight.", "The d shell of La is wide enough to take in part of the neighbours' states, so its weight in the filled states and at the Fermi level can be too high.", "The f shell of La is empty in the free atom, so its count is mixed in from other states, and its weight in the filled states and at the Fermi level depends much on the projection.", "These states are calculated without spin–orbit coupling, which would split Bi 6p and In 5p.", "The remaining notes are on the crystal's structure and ground state.", "r²SCAN puts the magnetic metals Cr, Fe and Co too low in energy beside many of their compounds, so one that has been made can seem unstable, most of all where that element is among its competing phases."], "values": {"filled_shells": {"La 5d": {"electrons_per_atom": 2.1, "centre_eV": -1.7, "lower_mark_eV": -4.2, "upper_mark_eV": -0.3}, "La 4f": {"electrons_per_atom": 0.2, "centre_eV": -1.29, "lower_mark_eV": -2.6, "upper_mark_eV": -0.2}, "Co 3d": {"electrons_per_atom": 7.9, "centre_eV": -2.03, "lower_mark_eV": -2.8, "upper_mark_eV": -1.1}, "In 5s": {"electrons_per_atom": 1.3, "centre_eV": -4.98, "lower_mark_eV": -5.3, "upper_mark_eV": -4.0}, "In 5p": {"electrons_per_atom": 2.4, "centre_eV": -0.78, "lower_mark_eV": -2.2, "upper_mark_eV": -0.2}, "Bi 6s": {"electrons_per_atom": 1.6, "centre_eV": -10.59, "lower_mark_eV": -10.7, "upper_mark_eV": -10.5}, "Bi 6p": {"electrons_per_atom": 3.8, "centre_eV": -2.15, "lower_mark_eV": -2.9, "upper_mark_eV": -1.2}}, "states_at_the_fermi_level_per_eV_per_atom": 0.65, "mean_states_per_eV_per_atom_in_ranges_from_the_fermi_level": {"−1.5 to 0 eV": 0.82, "−0.3 to 0 eV": 0.76, "0 to 0.3 eV": 0.57, "0 to 1.5 eV": 0.96}, "shares_at_the_fermi_level_percent": {"La 5d": 51, "In 5p": 24, "La 4f": 8, "Co 3d": 7, "Bi 6p": 2, "In 5s": 1, "the rest": 8}, "states_at_the_fermi_level_per_eV_per_atom_of_its_element": {"La 5d": 0.58, "La 4f": 0.086, "Co 3d": 0.3, "In 5s": 0.03, "In 5p": 1.09, "Bi 6s": 0.006, "Bi 6p": 0.082}}, "structure": {"cell": {"a": 7.122, "b": 17.791, "c": 7.107}, "sites": [["La", "4c", 0, 0.0743, 0.25], ["La", "4c", 0, 0.4208, 0.25], ["La", "8d", 0.25, 0.25, 0], ["Co", "4c", 0, 0.2489, 0.25], ["In", "4c", 0, 0.8893, 0.25], ["Bi", "4c", 0, 0.6078, 0.25]], "relaxed_in": "r²SCAN", "starting_structure": "a calculated one from the Alexandria database"}, "ground_state": {"method": "r²SCAN", "program": "our DFT code", "energy_above_hull_meV_per_atom": 44, "magnetic_order": "none"}, "notes_on_the_results": {"notes": ["Within 1.5 eV of the Fermi level the density of states, per eV and atom and averaged over about 0.1 eV, is highest (2.46) at the upper end of that range. Within 1.5 eV of the Fermi level it is lowest (0.35) at −1.30 eV."]}, "run_times": {"this_property": ["Our DFT code, r²SCAN single point with density of states (14 atoms, 180 k-points, 10×10×10 k-mesh for the density of states): 79 s on 16 vCPUs (AMD EPYC)."]}}